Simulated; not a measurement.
{"formula": "K3BAs2", "space_group": "C2/c", "property": "point defect", "of": {"defect": "interstitial H"}, "method": {"name": "HSE06 supercell at one k-point, with the atoms held where r²SCAN+rVV10 left them after a search in PBEsol, and corrected for its size", "program": "VASP 6.6.1, with our DFT code for the band gap and the permittivities, and pydefect 0.10.1 for the correction", "known_error": "Hydrogen's levels were 0.09 eV from measured ones on average in eight semiconductors."}, "notes": ["Charges from +1 to −1 were calculated, in a supercell of 48 atoms whose images lie 10.5 Å apart. There, at one mean-value k-point, away from Γ, VASP relaxed ten defect structures with PBEsol, and then, with r²SCAN+rVV10, the best at each charge that the defect held. A relaxation stops, often at its first step in the second functional, once it is predicted to gain under 4 meV more in the first or 8 meV in the second, and that gain is counted. One that runs out of steps may have up to 50 meV left. The size correction (after Kumagai and Oba) uses a static permittivity of 6.6 to 11.4 by axis.", "Only its likeliest places were calculated, so a lower one may have been missed. Only the nearest neighbours are listed, so longer bonds may be left out.", "The remaining notes are on the crystal's structure and ground state.", "The gap in r²SCAN+rVV10 is typically 20 to 30% too narrow, by our tests."], "values": {"host_band_gap_eV": 2.1, "stable_charges": [1, 0, -1], "transition_levels": [{"charges": "+1/0", "above_valence_band_eV": 0.64, "below_conduction_band_eV": 1.46}, {"charges": "0/-1", "above_valence_band_eV": 0.89, "below_conduction_band_eV": 1.21}]}, "structure": {"cell": {"a": 9.483, "b": 8.987, "c": 9.194, "beta": 111.88}, "sites": [["K", "4e", 0, 0.1475, 0.25], ["K", "8f", 0.2025, 0.4467, 0.982], ["B", "4e", 0, 0.7838, 0.25], ["As", "8f", 0.1324, 0.2214, 0.6424]], "relaxed_in": "r²SCAN+rVV10", "starting_structure": "a calculated one from the Materials Project"}, "ground_state": {"method": "r²SCAN+rVV10", "program": "our DFT code", "energy_above_hull_meV_per_atom": 0, "magnetic_order": "none"}, "notes_on_the_results": {"notes": ["VASP then ran HSE06 on three of the defect's structures and on the perfect cell, with the atoms held. Those are the states that were stable in r²SCAN or might become so, and the hybrid hasn't tested any other charge. The valence-band top is the perfect cell's highest level, moved by r²SCAN's step from its k-point to the true top, and the gap of 2.1 eV is HSE06's by our DFT code.", "As the Fermi level rises through the gap, the defect's charge goes from +1 to 0, then −1. (+1/0) lies 0.64 eV above the valence-band top and 1.46 eV below the conduction-band bottom. (0/−1) lies 0.89 eV above the valence-band top and 1.21 eV below the conduction-band bottom.", "Counting from the valence-band top, the study from r²SCAN+rVV10's energies, in the same gap, has (+1/0) at 0.54 eV; (0/−1) at 0.88 eV.", "At a charge of +1, it has 1 As at 1.52 Å. At a charge of 0, with one unpaired electron and 81% of the atoms' spin on two As, it has 1 B at 1.21 Å, and one B atom has moved 0.9 Å towards it. At a charge of −1, it has 1 B at 1.23 Å."]}, "run_times": {"this_property": ["Our DFT code, r²SCAN single point, 2 runs (12 atoms): 8 s (32 k-points) and 21 s (128 k-points) on 4 vCPUs (AMD EPYC).", "Our DFT code, r²SCAN single point with band energies (12 atoms, 32 k-points, bands at 72 k-points): 10 s on 16 vCPUs (AMD EPYC).", "Our DFT code, r²SCAN single point with band energies, 2 runs (12 atoms, 32 k-points): 11 s (bands at 15 k-points) and 15 s (bands at 21 k-points) on 4 vCPUs (AMD EPYC).", "Our DFT code, HSE06 single point with band energies (12 atoms, 45 k-points, bands at 4 k-points): 2.8 min on 16 vCPUs (AMD EPYC).", "Our DFT code, r²SCAN single point with band energies (12 atoms, 75 k-points, bands at 4 k-points): 11 s on 4 vCPUs (AMD EPYC).", "Our DFT code, r²SCAN DFPT Γ-point phonons, permittivity and Born charges with their ground state (12 atoms, 45 k-points, further k-points of its own for the field's response): 36 s on 16 vCPUs (AMD EPYC).", "pydefect, finite-size charge corrections, 12 runs: 2 to 3 s each on 4 vCPUs, summing to 27 s.", "Its runs, timed or not, include those on the perfect crystal, and the semilocal search for the defect's structures."]}}